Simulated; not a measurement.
{"molecule": "AlMe2Et", "what": "The cross section and rate for the ionisation of ethyldimethylaluminium by electrons, with its polarisability, in the gas", "formula": "C4H11Al", "ligands": {"Me": "methyl", "Et": "ethyl"}, "about": "Each species is calculated as one molecule in vacuum, in its lowest form found. Molecules are chosen to fill series, and some have never been made.", "series": ["The ions of MMe2Et, in the gas", "The ions of AlEtX2, in the gas", "The ions of AlMe2X, in the gas", "The ions of AlMeₙEt, in the gas", "The ions of AlMe₃₋ₙEtₙ, in the gas"], "method": {"structure": "The lowest form found of the neutral, a singlet, from starts that the learned potential OrbMol-v2 proposed. It was relaxed in ωB97X-D3(BJ), in PySCF.", "cross_section": "The binary-encounter-Bethe (BEB) model of Kim and Rudd (Phys. Rev. A 50, 3954), a formula with no fitted constant, on the binding and kinetic energies of Hartree–Fock orbitals from PySCF 2.15.1. Those are in def2-TZVP. The level with the largest share (98%) of the orbital that ωB97X-D3(BJ)'s ion lacks is moved to ωB97M-V's vertical ionisation energy, as is any that lies above that, and the others keep Hartree–Fock's energies, which are often too deep. The rates depend strongly on those levels, so they're rougher than the peak. It's the total over all the ions that a collision gives, but leaves out excitation followed by autoionisation. Orbitals of like energies are listed together. Atoms beyond Ne have that basis uncontracted, and SBKJC core potentials, after Huo and Kim (Chem. Phys. Lett. 319, 576). Ionisation from those cores is left out.", "on_G₀W₀'s_levels": "The same sum, on ωB97X-D3(BJ)'s orbitals in that basis, with their binding energies from PySCF's G₀W₀ (density-fitted, by analytic continuation), and with no level moved. Each estimates a band of the photoelectron spectrum, without spin–orbit coupling, though beyond about 20 eV a real band often breaks up into satellites. Levels that DFT puts deeper than 40 eV only keep DFT's energies, and are marked so. A level's make-up is Löwdin's, in the free atoms' orbitals.", "dipole_and_polarisability": "ωB97M-V without its VV10 term, in PySCF, with all electrons in x2c-TZVPPall and diffuse functions. The polarisability is the electronic part alone, from the dipole in small static fields."}, "checks_against_measurements": ["On 13 measured peak cross sections of main-group molecules (etchants, CO2 and halides of Si, Ga, Ge and Sn), BEB on Hartree–Fock's levels is off by a mean of 1.54 Å² (20.6%), and it misses the limits that were set beforehand (20% in values, 50% in their differences, and 85% of those with the right sign). Its mean signed error is -9.8%, and its largest is 3.71 Å². Its differences between related molecules are 38% off, and 10 of the 11 that are clearly not zero have the right sign. On those 13, BEB on G₀W₀'s levels is off by 22.7%, and misses the limits too. On 7 more (alcohols, oxides of nitrogen and C2H2), which are too few to judge, the two are off by 12.5% and 20.6%, or 16.1% and 19.5% with a rough value for SiMe4.", "The rates, and the cross sections away from the peak, aren't checked.", "On 240 measured photoelectron bands up to 20 eV, of 50 small closed-shell molecules with no metal (matched in order), G₀W₀ is off by a mean of 0.24 eV (1.6%) and at most 1.0 eV, which passes the limit of 3% that was set beforehand. On 58 measured first bands of closed shells, many with heavy atoms, G₀W₀ is off by a mean of 0.15 eV (1.3%) and at most 0.5 eV, which passes the limit of 3% that was set beforehand. Radicals' aren't checked.", "On 16 measured polarisabilities (of hydrides, halides, three metallocenes and OsO4), ωB97M-V is off by a mean of 0.31 Å³ (3.6%), which passes the limit of 6% that was set beforehand, as do its trends. It had no case like this one, so this counts as unchecked."], "vertical_ionisation_energy_eV": {"ωB97M-V": 9.26, "PBE0-D3(BJ)": 9.0, "r²SCAN-D4": 8.83, "B2GP-PLYP-D3(BJ)": 9.22, "CCSD(T)": 9.38}, "Hartree–Fock_orbitals_[binding_eV,kinetic_eV,electrons]": [[10.1, 28.9, 2, "moved to the ionisation energy"], [10.6, 27.6, 2], [12.9, 27.1, 2], [13.2, 25.2, 2], [13.7, 27.8, 2], [14.3, 24.8, 6], [14.6, 24.2, 2], [15.6, 23.1, 2], [15.9, 23.5, 2], [22.2, 32.6, 2], [24.7, 31.8, 4], [27.1, 33.8, 2], [304.6, 435.9, 8]], "BEB_cross_section_Å²": {"10 eV": 0.124, "12 eV": 0.641, "15 eV": 1.99, "20 eV": 5.65, "30 eV": 10.6, "50 eV": 14.3, "70 eV": 14.9, "100 eV": 14.3, "200 eV": 11.0, "500 eV": 6.33, "1000 eV": 3.8}, "its_peak": {"eV": 69, "Å²": 14.9}, "BEB_rate_coefficient_for_Maxwellian_electrons_m³_per_s": {"kT = 2 eV": {"value": 3.7e-16, "with_the_methods'_highest_and_lowest_ionisation_energies": [3.5e-16, 4.3e-16]}, "kT = 3 eV": {"value": 3e-15, "with_the_methods'_highest_and_lowest_ionisation_energies": [2.9e-15, 3.3e-15]}, "kT = 5 eV": {"value": 2e-14, "with_the_methods'_highest_and_lowest_ionisation_energies": [2e-14, 2.1e-14]}, "kT = 10 eV": {"value": 1.1e-13, "with_the_methods'_highest_and_lowest_ionisation_energies": [1e-13, 1.1e-13]}}, "on_G₀W₀'s_levels": {"G₀W₀_levels_[binding_eV,kinetic_eV,electrons,make-up]": [[9.6, 29.6, 2, "72% C 2p"], [10.1, 28.4, 2, "77% C 2p"], [12.4, 27.2, 4, "58% C 2p, 36% H 1s"], [12.9, 27.6, 2, "74% C 2p"], [13.6, 25.3, 6, "59% C 2p, 37% H 1s"], [13.9, 24.5, 2, "60% C 2p, 35% H 1s"], [14.6, 23.0, 2, "67% C 2p, 24% H 1s"], [15.0, 23.8, 2, "64% C 2p, 31% H 1s"], [19.9, 33.5, 2, "39% C 2s, 36% H 1s"], [21.8, 32.5, 4, "51% C 2s, 38% H 1s"], [23.7, 34.5, 2, "60% C 2s, 29% H 1s"], [278.7, 435.5, 8, "99% C 1s", "DFT's"]], "BEB_cross_section_Å²": {"10 eV": 0.0626, "12 eV": 0.648, "15 eV": 2.45, "20 eV": 6.46, "30 eV": 11.8, "50 eV": 15.7, "70 eV": 16.2, "100 eV": 15.5, "200 eV": 11.9, "500 eV": 6.76, "1000 eV": 4.05}, "its_peak": {"eV": 67, "Å²": 16.3}, "BEB_rate_coefficient_for_Maxwellian_electrons_m³_per_s": {"kT = 2 eV": 4e-16, "kT = 3 eV": 3.4e-15, "kT = 5 eV": 2.3e-14, "kT = 10 eV": 1.2e-13}, "agreement": "Its first level, at 9.58 eV, is 3% above ωB97M-V's vertical ionisation energy. Its peak is 9% above that on Hartree–Fock's levels, and its rate at kT = 3 eV is 14% above theirs."}, "in_ωB97M-V": {"dipole_moment_D": 0.1, "mean_polarisability_Å³": 11.7}, "atoms_in_ωB97X-D3(BJ)_Å": "Al 0.000 0.000 0.000; C -1.216 -1.408 0.604; H -1.814 -1.785 -0.246; H -1.943 -1.027 1.343; H -0.701 -2.275 1.050; C -0.699 1.744 -0.549; H -0.455 2.506 0.214; H -0.234 2.094 -1.487; H -1.793 1.757 -0.683; C 2.777 0.844 -0.604; C 1.935 -0.315 -0.052; H 2.502 1.085 -1.645; H 2.627 1.769 -0.021; H 3.859 0.629 -0.597; H 2.265 -0.572 0.974; H 2.123 -1.239 -0.633", "run_times": ["ωB97X-D3(BJ) relaxations of a neutral species, with its vibrations, and its single points in four functionals and with spin–orbit coupling, and its ions at that structure, its Hartree–Fock orbitals and its dipole in small fields, in PySCF (16 atoms): 366 s on 4 vCPUs (AMD EPYC).", "ωB97X-D3(BJ) single points of a neutral and its cation, with the neutral's Hartree–Fock orbitals and G0W0 levels, in PySCF (16 atoms): 66 s on 4 vCPUs (Intel Xeon)."]}